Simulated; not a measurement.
{"formula": "BaCaMg2Ni", "space_group": "P4/mmm", "property": "plasma frequency and Fermi velocity", "method": {"name": "r²SCAN", "program": "The DFT code and BoltzTraP2 26.3.1", "known_error": "In our tests on 28 metals, its plasma frequencies missed the measured ones by 13% in the median and were mostly too high, most of all in the magnets Fe and FeSn, at 1.7 and 2.6 times the measured."}, "notes": ["BoltzTraP2 interpolated the bands from 356 irreducible k-points. The sums over the Fermi surface are at 300 K, without spin–orbit coupling. The plasma frequency is Drude's, unscreened. All electrons are taken to have one mean free path λ, which isn't calculated. Correlations that make electrons heavier are left out.", "These are the figures of the magnetic order that is given, and can change much with that order.", "The remaining notes are on the crystal's structure and ground state.", "r²SCAN can give a metal moments that are too large, or that the real one lacks, and can choose the wrong order."], "values": {"plasma_frequency_eV": 3.14, "rms_fermi_velocity_1e5_m_per_s": 4.23, "resistivity_times_mean_free_path_1e-16_ohm_m2": 23.3, "lowest_plasma_frequency_eV": 2.97, "highest_plasma_frequency_eV": 3.45, "resistivity_times_mean_free_path_along_best_axis_1e-16_ohm_m2": 19.7, "resistivity_times_mean_free_path_along_worst_axis_1e-16_ohm_m2": 25.7, "spin_polarisation_of_current_percent": 13}, "structure": {"cell": {"a": 5.237, "c": 5.266}, "sites": [["Ba", "1a", 0, 0, 0], ["Ca", "1c", 0.5, 0.5, 0], ["Mg", "2e", 0, 0.5, 0.5], ["Ni", "1d", 0.5, 0.5, 0.5]], "relaxed_in": "r²SCAN", "starting_structure": "a calculated one from the Alexandria database"}, "ground_state": {"method": "r²SCAN", "program": "dft", "energy_above_hull_meV_per_atom": 89, "magnetic_order": "ferromagnetic"}, "notes_on_the_results": {"notes": ["The plasma frequency is 2.97 eV in the ab plane and 3.45 along c, with a root mean square of 3.14.", "The resistivity times λ is 25.7 × 10⁻¹⁶ Ω m² in the ab plane and 19.7 along c, with a harmonic mean of 23.3.", "The mean plasma frequency is 2.37 eV for the majority spin and 2.07 eV for the minority spin, which add in squares. In these sums the two spins have 0.34 and 0.27 states per eV and atom, with root-mean-square velocities of 4.30 and 4.14 × 10⁵ m/s. With one relaxation time, the current's spin polarisation is 13%, in favour of the majority spin."]}, "run_times": {"this_property": ["r²SCAN single point with band energies (5 atoms, 588 k-points, bands at 60 k-points, spin-polarised): 40 s on 4 vCPUs (Intel Xeon).", "r²SCAN single point with band energies, 4 runs (5 atoms, 588 k-points, spin-polarised): from 18 s (bands at 144 k-points) to 57 s (bands at 320 k-points) on 16 vCPUs (Intel Xeon), summing to 2.6 min.", "BoltzTraP2, band interpolation and Boltzmann transport, 3 runs (5 atoms): from 6 s (10 bands, 356 irreducible k-points) to 8 s (9 bands, 60 irreducible k-points) on 4 vCPUs (AMD EPYC), summing to 21 s.", "Together these used 46 vCPU-minutes."]}}